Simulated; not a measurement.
{"formula": "Mg4Se3S", "space_group": "R3m", "property": "lattice thermal conductivity", "of": {"temperature_K": 300}, "method": {"name": "the phonons' Boltzmann equation with three-phonon, four-phonon and isotope scattering, and wave-like tunnelling between branches, on forces from r²SCAN+rVV10", "program": "The DFT code, phono3py 4.13 and FourPhonon 1.3, with our own scripts for the force constants", "known_error": "In our test of r²SCAN near 300 K on 44 crystals that are bonded in three dimensions, it lay typically 13% above single crystals' measured values and 50% above polycrystals', and one in ten was off by a factor of 2."}, "notes": ["Se and S are ordered here on sites with like surroundings, over which a real sample may mix them at random. The conductivity is the ordered model's. Scattering by disorder is left out, so the disordered alloy's may be several times lower, above all where it mixes unlike masses.", "The conductivity is a mean over directions, for the perfect lattice as it is at 0 K, whether or not that survives to this temperature.", "The force constants were fitted to the forces in 170 randomly displaced supercells, with Born charges found by perturbation theory with r²SCAN.", "The strongest bonds set the cubic forces' share, which says little of a loosely held atom.", "The carriers' medians are weighted by the heat that each mode carries, and that of the free path needn't be the product of the other two. These medians follow whichever modes still carry the heat, so more scattering can raise them.", "Branches are counted from the lowest at each wavevector.", "The phonons' mesh has 1,521 wavevectors, and a listed mode's share of the heat is that of all its equivalent wavevectors together. The modes nearest Γ also stand for the longer waves that the mesh misses, so their shares, and those of the lowest frequencies, depend on the mesh.", "Tunnelling between branches is in the conductivity, and is left out of the shares of the heat and of the medians.", "The grains' walls are taken to scatter every phonon. The values by axis within one grain include tunnelling.", "An element's sites are numbered in the order in which the structure lists them.", "Wavevectors q are in the reciprocal axes of the conventional cell.", "The remaining notes are on the crystal's structure and ground state.", "The gap in r²SCAN+rVV10 is typically 20 to 30% too narrow, by our tests."], "caution": "The crystal's structure or ground state is in some doubt; see the notes after the results.", "structure": {"cell": {"a": 4.14, "c": 40.621}, "sites": [["Mg", "3a", 0, 0, 0], ["Mg", "3a", 0, 0, 0.2483], ["Mg", "3a", 0, 0, 0.4965], ["Mg", "3a", 0, 0, 0.7447], ["Se", "3a", 0, 0, 0.1851], ["Se", "3a", 0, 0, 0.4334], ["Se", "3a", 0, 0, 0.9368], ["S", "3a", 0, 0, 0.6845]], "relaxed_in": "r²SCAN+rVV10", "starting_structure": "a calculated one from the Materials Project"}, "values": {"conductivity_W_per_m_K": 16, "conductivity_by_axis_W_per_m_K": {"a": 18, "b": 18, "c": 12}, "isotopically_pure_conductivity_W_per_m_K": 17, "conductivity_in_100_nm_grains_W_per_m_K": 8.6, "conductivity_by_axis_within_one_100_nm_grain_W_per_m_K": {"a": 10, "b": 10, "c": 5.7}, "frequency_below_which_heat_is_carried_in_100_nm_grains_cm-1": {"50%": 74, "90%": 136}, "percent_of_heat_by_the_lowest_three_branches_in_100_nm_grains": 41, "lattice_thermal_diffusivity_mm2_per_s": 11, "isochoric_heat_capacity_MJ_per_m3_K": 1.5, "heat_carriers": {"median_free_path_nm": 73, "median_speed_km_per_s": 2.5, "median_lifetime_ps": 30, "percent_of_heat_capacity_that_carries_half_the_heat": 2.8}, "frequency_below_which_heat_is_carried_cm-1": {"50%": 57, "90%": 113}, "percent_of_heat_by_frequency_cm-1": {"0 to 20": 9, "20 to 40": 22, "40 to 60": 23, "60 to 80": 19, "80 to 100": 12, "100 to 120": 7, "120 to 140": 4, "over 140": 5}, "percent_of_heat_by_branch": {"1": 16, "2": 22, "3": 18, "4": 8, "5": 8, "6": 7, "7 to 24": 22}, "modes_that_carry_the_most_heat": [{"branch": 3, "at": "q = (1/13, 0, 0)", "equivalent_wavevectors": 6, "frequency_cm-1": 38, "speed_km_per_s": 5.2, "lifetime_ps": 100, "percent_of_heat": 3.2}, {"branch": 3, "at": "q = (0, 1/13, 1/3)", "equivalent_wavevectors": 6, "frequency_cm-1": 37, "speed_km_per_s": 4.8, "lifetime_ps": 99, "percent_of_heat": 2.2}, {"branch": 3, "at": "q = (1/13, 0, 1/3)", "equivalent_wavevectors": 6, "frequency_cm-1": 42, "speed_km_per_s": 5.0, "lifetime_ps": 76, "percent_of_heat": 1.9}, {"branch": 2, "at": "q = (0, 1/13, 1/3)", "equivalent_wavevectors": 6, "frequency_cm-1": 22, "speed_km_per_s": 2.7, "lifetime_ps": 230, "percent_of_heat": 1.8}, {"branch": 2, "at": "q = (1/13, 0, 0)", "equivalent_wavevectors": 6, "frequency_cm-1": 18, "speed_km_per_s": 2.6, "lifetime_ps": 210, "percent_of_heat": 1.7}, {"branch": 3, "at": "q = (0, 0, 1/3)", "equivalent_wavevectors": 2, "frequency_cm-1": 15, "speed_km_per_s": 5.5, "lifetime_ps": 430, "percent_of_heat": 1.5}, {"branch": 4, "at": "q = (0, 1/13, 2/3)", "equivalent_wavevectors": 6, "frequency_cm-1": 41, "speed_km_per_s": 4.4, "lifetime_ps": 77, "percent_of_heat": 1.2}, {"branch": 1, "at": "q = (0, 1/13, 1/3)", "equivalent_wavevectors": 6, "frequency_cm-1": 20, "speed_km_per_s": 2.7, "lifetime_ps": 160, "percent_of_heat": 1.2}], "heat_capacity_weighted_anharmonic_linewidth_percent_of_frequency": 0.74, "cubic_forces_at_classical_thermal_displacements_percent_of_harmonic": 22, "four_phonon_percent_of_heat_carrying_phonons_scattering": 14, "tunnelling_percent_of_conductivity": 1}, "ground_state": {"method": "r²SCAN+rVV10", "program": "dft", "energy_above_hull_meV_per_atom": 39, "magnetic_order": "none"}, "notes_on_the_results": {"notes": ["The conductivity would be 18% higher without four-phonon scattering, and 4% lower in the relaxation-time approximation.", "Our own correction for the longest sound waves, which phono3py's mesh samples poorly, gives 7% of the conductivity.", "By the fitted force constants, the lowest optical mode at Γ is 43 cm⁻¹, moving the atoms mostly perpendicular to c, with 75% of its kinetic energy on Se (38% on Se2 and 35% on Se3) and 24% on Mg (12% on Mg4 and 11% on Mg2); and the lowest mode of the waves that double the cell, at q = (0, 0, 3/2), is 26 cm⁻¹, moving the atoms mostly perpendicular to c, with 76% of its kinetic energy on Se (41% on Se1 and 23% on Se2) and 24% on Mg (13% on Mg3). Under 40 cm⁻¹ the fit can be off by tens of cm⁻¹, and can hide a weak instability. A mode can be low because its atoms are heavy, so these shares needn't show which atom is held most loosely.", "A separate calculation of its harmonic spectrum, by frozen waves, found no imaginary mode at its own wavevectors.", "The remaining notes are on the crystal's structure and ground state.", "Another structure of this formula, one from Alexandria in space group Pmn2_1, lies 11 meV per atom below the crystal."]}, "run_times": {"this_property": ["Drawing of randomly displaced supercells: 2 s on 4 vCPUs (Intel Xeon).", "r²SCAN+rVV10 single point, 90 runs: from 12 s (24 atoms, 16 k-points) to 2.0 min (32 atoms, 12 k-points) on 4 vCPUs, summing to 50 min.", "r²SCAN+rVV10 single point, 83 runs: from 6 s (32 atoms, 2×2×2 k-mesh) to 29 s (40 atoms, 24 k-points) on 16 vCPUs, summing to 18 min.", "r²SCAN+rVV10 single point (40 atoms, 24 k-points): 3 s on one H100 GPU.", "r²SCAN DFPT permittivity and Born charges with their ground state (8 atoms, 64 k-points, further k-points of its own for the field's response): 38 s on 4 vCPUs (Intel Xeon 6975P-C).", "phono3py and FourPhonon, phonon Boltzmann transport with three-phonon scattering and randomly sampled four-phonon processes, after a fit of force constants to given forces (8 atoms, 1,521 three-phonon q-points): 3.3 min on 16 vCPUs (AMD EPYC).", "Together these used 9.0 vCPU-hours and 3 s of an H100."]}}